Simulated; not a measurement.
{"formula": "Sb2O3", "space_group": "Fd-3m", "property": "relaxed structure and ground state", "method": {"name": "PBE0", "program": "dft", "in_general": "The crystal is relaxed with density functional theory in a plane-wave PAW code, using PBE0, a hybrid functional with a quarter of exact exchange, with spin. DFT starts from a learned potential's guess (PET-MAD or PET-OMat) where that lies near the starting structure, and from the starting structure too where the guess goes far. A few collinear magnetic orders are tried wherever a moment survives, and the relaxation keeps the starting symmetry unless such an order lowers it. All this is at 0 K, for perfectly ordered crystals, without zero-point energy, spin–orbit coupling, a Hubbard U or long-range dispersion forces. Here r²SCAN relaxes each crystal first and searches its magnetic orders. PBE0 then relaxes it again on a coarser k-mesh, and its energy is corrected to the usual mesh by the change that r²SCAN shows between the two. In HSE06, where we tested it, that leaves an error of about 2 meV per atom in an insulator, and up to 20 in a metal. Where both functionals give a crystal no moments and a gap of over 0.15 eV, and r²SCAN shows that the coarser mesh displaces its structure, that is corrected in the same way."}, "structure": {"origin_choice": 2, "cell": {"a": 11.473}, "sites": [["Sb", "32e", 0.2359, 0.2359, 0.2359], ["O", "48f", 0.3058, 0.125, 0.125]], "relaxed_in": "PBE0", "starting_structure": "a measured one from the Crystallography Open Database", "before_relaxation": {"space_group": "Fd-3m", "origin_choice": 2, "cell": {"a": 11.152}, "sites": [["Sb", "32e", 0.2397, 0.2397, 0.2397], ["O", "48f", 0.3113, 0.125, 0.125]]}}, "values": {"volume_Å3_per_atom": 18.88, "density_g_per_cm3": 5.13, "formation_energy_eV_per_atom": -1.297, "band_gap_eV": 5.25, "least_direct_gap_eV": 5.36, "magnetic_order": "none"}, "measured": ["Measured at an unlisted temperature: a = 11.152 Å (Svensson, Acta Crystallographica B, 1975; COD 9007609). The relaxed volume is 8.9% larger. In the measured cell, the relaxed fractional coordinates put every atom within 0.08 Å of its measured place."], "notes_on_the_results": {"notes": ["Relaxed Sb₂O₃: space group Fd-3m, 20 atoms in the primitive cell, 18.88 Å³ per atom, 5.13 g/cm³", "Neighbours: Sb has 3 O at 1.97 Å [SbO₃ trigonal pyramid]. O has 2 Sb at 1.97 Å (132° apart). The shortest Sb–Sb distance is 3.60 Å.", "The strongest bonds, judged by their lengths, form separate Sb₄O₆ groups, and the shortest contact between those is Sb–O at 3.06 Å.", "Formation energy: −1.297 eV per atom, from rhombohedral Sb (space group R-3m) and O₂ molecules.", "Magnetism: no moments.", "r²SCAN had relaxed the crystal to 18.03 Å³ per atom.", "Band gap (PBE0): 5.25 eV, indirect, from L to Γ. The least direct gap is 5.36 eV, at a point near k = (0.31, 0, 0). On this structure r²SCAN's gap is 3.86 eV, from a point near k = (0.67, 0.67, 0.13) to Γ, and its least direct gap is 3.98 eV. Here k is in the reciprocal axes of the conventional cell."]}, "run_times": {"this_calculation": ["r²SCAN single point, 3 runs (20 atoms): from 4 s (2×2×2 k-mesh) to 9 s (3×3×3 k-mesh, spin-polarised) on 4 vCPUs (AMD EPYC), summing to 19 s.", "r²SCAN relaxation (20 atoms, 3×3×3 k-mesh, 7 steps): 7 s on 4 vCPUs (AMD EPYC).", "r²SCAN relaxation (20 atoms, 5×5×5 k-mesh, 2 steps): 4 s on 16 vCPUs (AMD EPYC).", "PBE0 relaxation (20 atoms, 2×2×2 k-mesh, 6 steps): 21 s on 16 vCPUs (AMD EPYC).", "r²SCAN single point with band energies, 2 runs (20 atoms, 3×3×3 k-mesh): 8 s (bands at 22 k-points) and 8 s (bands at 23 k-points) on 4 vCPUs (AMD EPYC).", "PBE0 single point with band energies (20 atoms, 16 k-points, bands at 3 k-points): 16 s on 16 vCPUs (AMD EPYC).", "Together these used 14 vCPU-minutes."]}}